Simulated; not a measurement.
{"series": "Ta–O pairs in conductors", "what_changes": "the host", "about": "These values are gathered from the members' own records, and the series may have further members that aren't given here. A pair of members is compared in the methods that have both. The methods disagree on it if two put it in opposite orders, each by more than any stated margin, and it's otherwise too close to tell if one is within that margin. Signs are counted likewise. A percentage is null where the mean size is within the margin. Agreement between methods doesn't show that they're right.", "quantities": [{"quantity": "the greatest binding energy among the forms calculated, positive where the two attract, in eV", "methods_and_checks": [{"for": ["Al, with Ta (in place of Al) and O (between the sites)"], "about": "Plane-wave PAW DFT in VASP 6.6.1, at 0 K and with no zero-point energy, in one periodic supercell of the ideal crystal. The learned potential PET-MAD proposed starts, and r²SCAN relaxed them. PBEsol and RPBE are single points on those structures, scaled to each one's own volume, and might themselves prefer others. r²SCAN is corrected to a denser k-mesh, on which the other two ran self-consistently. All three share r²SCAN's correction for elastic images. Against five measured pairs of substitutional metals in Cu and Ag, r²SCAN's mean error is 0.03 eV (29%), and it missed our mark on their differences, so close members may be out of order. It binds six measured pairs with interstitial guests in Nb and Ta 8 to 80% too weakly, which met our mark for two interstitials, and missed it for an interstitial with a substitutional guest. Compounds haven't been checked. In three tests in Al and Cu, a larger cell moved r²SCAN's values by 0.001 to 0.08 eV (2 to 60%)."}, {"for": ["Cu, with Ta (in place of Cu) and O (between the sites)", "Mo, with Ta (in place of Mo) and O (between the sites)", "Nb, with Ta (in place of Nb) and O (between the sites)", "Ru, with Ta (in place of Ru) and O (between the sites)"], "about": "Plane-wave PAW DFT in VASP 6.6.1, at 0 K and with no zero-point energy, in one periodic supercell of the ideal crystal. The learned potential PET-MAD proposed starts, and r²SCAN relaxed them. PBEsol and RPBE are single points on those structures, scaled to each one's own volume, and might themselves prefer others. All three share r²SCAN's corrections for a denser k-mesh and for elastic images. Against five measured pairs of substitutional metals in Cu and Ag, r²SCAN's mean error is 0.03 eV (29%), and it missed our mark on their differences, so close members may be out of order. It binds six measured pairs with interstitial guests in Nb and Ta 8 to 80% too weakly, which met our mark for two interstitials, and missed it for an interstitial with a substitutional guest. Compounds haven't been checked. In three tests in Al and Cu, a larger cell moved r²SCAN's values by 0.001 to 0.08 eV (2 to 60%)."}], "members": [{"member": "Al, with Ta (in place of Al) and O (between the sites)", "note": "r²SCAN's are 4.31 Å apart. Its own record lists doubts.", "r²SCAN": 0.084, "PBEsol": 0.088, "RPBE": 0.082}, {"member": "Cu, with Ta (in place of Cu) and O (between the sites)", "note": "r²SCAN's are 1.91 Å apart.", "r²SCAN": 1.006, "PBEsol": 0.993, "RPBE": 1.043}, {"member": "Mo, with Ta (in place of Mo) and O (between the sites)", "note": "r²SCAN's are 2.12 Å apart.", "r²SCAN": 0.29, "PBEsol": 0.277, "RPBE": 0.267}, {"member": "Nb, with Ta (in place of Nb) and O (between the sites)", "note": "r²SCAN's are 5.07 Å apart.", "r²SCAN": 0.059, "PBEsol": 0.051, "RPBE": 0.052}, {"member": "Ru, with Ta (in place of Ru) and O (between the sites)", "note": "r²SCAN's are 1.94 Å apart. Its own record lists doubts.", "r²SCAN": 0.602, "PBEsol": 0.572, "RPBE": 0.56}], "agreement": {"margin": 0.02, "all methods": {"on_each_member's_sign": {"agree": 5, "disagree": 0}, "on_each_pair's_order": {"agree": 10, "disagree": 0}}, "PBEsol against r²SCAN": {"on_each_member's_sign": {"agree": 5, "disagree": 0}, "on_each_pair's_order": {"agree": 10, "disagree": 0}, "mean_difference": -0.012, "mean_absolute_difference_as_percent_of_the_mean_size": 3.3, "mean_absolute_difference_in_changes_between_members_as_percent_of_their_mean_size": 3.0}, "RPBE against r²SCAN": {"on_each_member's_sign": {"agree": 5, "disagree": 0}, "on_each_pair's_order": {"agree": 10, "disagree": 0}, "mean_difference": -0.0074, "mean_absolute_difference_as_percent_of_the_mean_size": 5.4, "mean_absolute_difference_in_changes_between_members_as_percent_of_their_mean_size": 7.4}}}, {"quantity": "the binding energy of the closest form calculated (r²SCAN's lowest of any within 0.15 Å of the least distance), positive where the two attract, in eV", "methods_and_checks": [{"for": ["Al, with Ta (in place of Al) and O (between the sites)"], "about": "Plane-wave PAW DFT in VASP 6.6.1, at 0 K and with no zero-point energy, in one periodic supercell of the ideal crystal. The learned potential PET-MAD proposed starts, and r²SCAN relaxed them. PBEsol and RPBE are single points on those structures, scaled to each one's own volume, and might themselves prefer others. r²SCAN is corrected to a denser k-mesh, on which the other two ran self-consistently. All three share r²SCAN's correction for elastic images. Against five measured pairs of substitutional metals in Cu and Ag, r²SCAN's mean error is 0.03 eV (29%), and it missed our mark on their differences, so close members may be out of order. It binds six measured pairs with interstitial guests in Nb and Ta 8 to 80% too weakly, which met our mark for two interstitials, and missed it for an interstitial with a substitutional guest. Compounds haven't been checked. In three tests in Al and Cu, a larger cell moved r²SCAN's values by 0.001 to 0.08 eV (2 to 60%)."}, {"for": ["Cu, with Ta (in place of Cu) and O (between the sites)", "Mo, with Ta (in place of Mo) and O (between the sites)", "Nb, with Ta (in place of Nb) and O (between the sites)", "Ru, with Ta (in place of Ru) and O (between the sites)"], "about": "Plane-wave PAW DFT in VASP 6.6.1, at 0 K and with no zero-point energy, in one periodic supercell of the ideal crystal. The learned potential PET-MAD proposed starts, and r²SCAN relaxed them. PBEsol and RPBE are single points on those structures, scaled to each one's own volume, and might themselves prefer others. All three share r²SCAN's corrections for a denser k-mesh and for elastic images. Against five measured pairs of substitutional metals in Cu and Ag, r²SCAN's mean error is 0.03 eV (29%), and it missed our mark on their differences, so close members may be out of order. It binds six measured pairs with interstitial guests in Nb and Ta 8 to 80% too weakly, which met our mark for two interstitials, and missed it for an interstitial with a substitutional guest. Compounds haven't been checked. In three tests in Al and Cu, a larger cell moved r²SCAN's values by 0.001 to 0.08 eV (2 to 60%)."}], "members": [{"member": "Al, with Ta (in place of Al) and O (between the sites)", "note": "r²SCAN's are 2.16 Å apart. Its own record lists doubts.", "r²SCAN": -0.578, "PBEsol": -0.532, "RPBE": -0.536}, {"member": "Cu, with Ta (in place of Cu) and O (between the sites)", "note": "r²SCAN's are 1.91 Å apart.", "r²SCAN": 1.006, "PBEsol": 0.993, "RPBE": 1.043}, {"member": "Mo, with Ta (in place of Mo) and O (between the sites)", "note": "r²SCAN's are 1.94 Å apart.", "r²SCAN": 0.024, "PBEsol": -0.013, "RPBE": 0.008}, {"member": "Nb, with Ta (in place of Nb) and O (between the sites)", "note": "r²SCAN's are 2.04 Å apart.", "r²SCAN": -0.03, "PBEsol": -0.036, "RPBE": -0.034}, {"member": "Ru, with Ta (in place of Ru) and O (between the sites)", "note": "r²SCAN's are 1.94 Å apart. Its own record lists doubts.", "r²SCAN": 0.602, "PBEsol": 0.572, "RPBE": 0.56}], "agreement": {"margin": 0.02, "all methods": {"on_each_member's_sign": {"agree": 4, "disagree": 0, "too_close_to_tell": 1}, "on_each_pair's_order": {"agree": 10, "disagree": 0}}, "PBEsol against r²SCAN": {"on_each_member's_sign": {"agree": 4, "disagree": 0, "too_close_to_tell": 1}, "on_each_pair's_order": {"agree": 10, "disagree": 0}, "mean_difference": -0.008, "mean_absolute_difference_as_percent_of_the_mean_size": 5.9, "mean_absolute_difference_in_changes_between_members_as_percent_of_their_mean_size": 5.0}, "RPBE against r²SCAN": {"on_each_member's_sign": {"agree": 4, "disagree": 0, "too_close_to_tell": 1}, "on_each_pair's_order": {"agree": 10, "disagree": 0}, "mean_difference": 0.0034, "mean_absolute_difference_as_percent_of_the_mean_size": 6.3, "mean_absolute_difference_in_changes_between_members_as_percent_of_their_mean_size": 5.8}}}]}